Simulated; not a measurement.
{"formula": "Ba2LaRhO6", "space_group": "Fm-3m", "property": "band gap", "method": {"name": "HSE06, without phonons or spin–orbit coupling", "program": "dft", "known_error": "In our one test on a magnet of a 4d or 5d metal HSE06's gap was about 2 eV wider than the measured one, and in 44 magnetic insulators of 3d metals it missed by 0.7 eV on average."}, "notes": ["The least direct gap is taken within one spin.", "HSE06's band edges were sought on its k-mesh, at points where the ground state's bands lie at or near their edges, and where its own levels pointed to a narrower gap. So a place that symmetry doesn't fix is usually taken from those bands, and is only rough.", "Coordinates of k are in the reciprocal axes of the conventional cell.", "The remaining notes are on the crystal's structure and ground state.", "Without a U, r²SCAN can turn an insulating oxide or halide with moments into a metal.", "r²SCAN can give a metal moments that are too large, or that the real one lacks, and can choose the wrong order."], "caution": "Some of these results are doubtful; see the notes after them.", "structure": {"cell": {"a": 8.556}, "sites": [["Ba", "8c", 0.25, 0.25, 0.25], ["La", "4a", 0, 0, 0], ["Rh", "4b", 0.5, 0.5, 0.5], ["O", "24e", 0.272, 0, 0]], "relaxed_in": "r²SCAN", "starting_structure": "a calculated one from the Alexandria database"}, "values": {"band_gap_eV": 1.17, "gap_type": "indirect", "valence_top_at": "near k = (0.6, 0.6, 0.2)", "conduction_bottom_at": "Γ", "least_direct_gap_eV": 1.45, "least_direct_gap_at": "near k = (0.6, 0.2, 0.2)"}, "ground_state": {"method": "r²SCAN", "program": "dft", "energy_above_hull_meV_per_atom": 0, "band_gap_eV": 0.0, "magnetic_order": "ferromagnetic"}, "notes_on_the_results": {"notes": ["Both edges belong to the minority spin.", "HSE06's state is the lower of two that were found with the d or f orbitals filled differently, by 30 meV per atom.", "HSE06 can hold up moments and open a false gap in a compound of a 4d or 5d metal that is really a metal, as many ruthenates and molybdates are.", "The structure was relaxed as a metal's, since r²SCAN leaves it no gap.", "The remaining notes are on the crystal's structure and ground state.", "The Rh ions lie on a symmetry axis and, by a rough count from the net moment, may have their d level partly filled. Uniform strains that split it led to no clearly lower state, but no run started from a Jahn–Teller distortion that alternates from ion to ion. So r²SCAN could have missed a gap that needs such a distortion, or an order of the orbitals or charges.", "The ground state leaves out spin–orbit coupling, which is strong on Rh, and can change or remove the moments, and with them the order and any gap."]}, "run_times": {"this_property": ["HSE06 single point with band energies, 2 runs (10 atoms, 5×5×5 k-mesh, bands at 6 k-points, spin-polarised): 2.8 to 3.3 min each on 16 vCPUs (AMD EPYC).", "PBEsol+U single point, 3 runs (10 atoms, 16 k-points, spin-polarised): 4 to 6 s each on 4 vCPUs (AMD EPYC), summing to 15 s.", "PBEsol+U search for the lowest filling of the orbitals (10 atoms, 16 k-points, spin-polarised, light settings): 73 s on 4 vCPUs (AMD EPYC).", "PBEsol+U single point (10 atoms, 16 k-points, spin-polarised): 7 s on 4 vCPUs (AMD EPYC).", "Together these used 1.7 vCPU-hours."]}}